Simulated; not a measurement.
{"material": "Fm-3m SrF₂(111) on monolayer MoS₂", "what": "A dielectric film's permittivity, and the inverse capacitance of its ideal interface, calculated in r²SCAN+rVV10", "check_against_measurements": "The interface capacitance from this method failed its check against measurements, so it is only an ideal, abrupt interface's and shouldn't be taken for a real device's. On six measured capacitors it did worse than guessing, being about 60 m²/F too low for two of amorphous Al₂O₃, for which sapphire stood in, and from 7 too low to 9 too high for the others. The permittivities were far better than guessing, but also missed the bars that were set beforehand: the static one through a few crystals with soft modes, and the electronic one narrowly.", "cell": {"method": "Both lattices are from r²SCAN+rVV10 in VASP, and the channel is strained to fit the film. This is the pair's smallest fit, whose faces needn't be those that would grow. The learned potential PET-MAD, with D3's dispersion, relaxed 32 placings and chose the endings and how the two lie, on a thicker channel that was then cut to one layer. r²SCAN+rVV10 in our DFT code then relaxed the stack to 0.01 eV/Å, within any symmetry that it nearly had, and with the channel's furthest plane of atoms held where that potential left it. The DFT runs have no spin. It wasn't searched for unstable modes, and nothing tests whether the two would react.", "film": {"bulk_lattice_lengths_A": [5.774, 5.774, 5.774], "atoms": 147, "thickness_between_outer_atoms_A": 21.5, "plane_at_the_interface_before_relaxing": "7 F"}, "channel": {"bulk_lattice_lengths_A": [3.175, 3.175, 12.402], "atoms": 36, "thickness_between_outer_atoms_A": 3.2, "plane_at_the_interface_before_relaxing": "12 S", "strain_in_the_plane": "−1.8% and −1.8%"}, "shortest_distance_across": "2.96 Å, from the channel's S to the film's F"}, "warnings": ["The film meets the channel with a bare cut of its crystal, whose atoms lack neighbours. A real, passivated face may lie further off, and each Å of vacuum adds 11.3 m²/F."], "definitions": "The permittivity is along the film's normal. For a film of thickness t, 1/C per area is t/(ε ε₀) plus this one interface's inverse capacitance, and a capacitor's other interface adds its own. t counts from where the film would begin if all its atoms had the density of its middle, and each Å by which that plane is moved into the film adds 11.29/ε m²/F. A negative value only means that the film acts thinner than t. The added oxide thickness is the same quantity in Å of SiO₂. The channel's quantum capacitance is left out, and is a further term in series, which can be far larger. Here t counts from 1.90 Å above the channel's highest atom. Our DFT code's own output counts t from the input's dielectric_boundary, midway between the two sides, so it prints another value.", "with_relaxed_ions": {"method": "r²SCAN+rVV10, on 3×3 k-points with 0.026 eV of Fermi–Dirac smearing. A charged sheet over the film draws in 3×10¹² electrons per cm², and the values come from a straight line through the potential's change in the film. The ions relax in its field, at 0 K, with the film free along its normal and in shear but clamped in its plane. Constant forces cancel those that the first relaxation left.", "program": "Our DFT code (PAW, 500 eV)", "known_error": "The permittivity was a median of 4% from measurements at room temperature, on 39 crystals, but four of the five measured above 30 came out 18 to 110% too high. The inverse capacitance failed its check, and in trials on about 40 stacks a thicker film, a tighter relaxation or an electrode's finer k-mesh moved it by up to 0.8 m²/F, but for one that then fell into another structure.", "errors_from_the_lines_bend_and_any_leak_alone": {"permittivity": 0.009, "inverse_capacitance_m2_per_F": 0.03}, "static_permittivity": 6.39, "inverse_interface_capacitance_m2_per_F": 6.3, "added_oxide_thickness_A": 2.2}, "with_frozen_ions": {"method": "r²SCAN+rVV10, on 3×3 k-points with 0.026 eV of Fermi–Dirac smearing. A charged sheet over the film draws in 3×10¹² electrons per cm², and the values come from a straight line through the potential's change in the film. The ions are frozen.", "program": "Our DFT code (PAW, 500 eV)", "known_error": "The permittivity was 5% too high on average, against 36 measured crystals. This inverse capacitance wasn't compared with measurements. A k-mesh twice as fine moved it by up to 0.3 m²/F on ten electrodes. VASP repeated it within 0.5 on five of the six stacks that had a value in both codes.", "errors_from_the_lines_bend_and_any_leak_alone": {"permittivity": 0.0006, "inverse_capacitance_m2_per_F": 0.02}, "electronic_permittivity": 2.18, "inverse_interface_capacitance_m2_per_F": 9.1, "added_oxide_thickness_A": 3.1}, "bulk_crystal": {"method": "The dielectric response of the film's bulk crystal in r²SCAN+rVV10, along the film's normal, at 0 K and in a fixed cell", "program": "our DFT code", "known_error": "Against measurements, the electronic value was 5% too high on average (41 crystals). The static one was a median of 5% off (43), but up to 60% too high where a mode is soft, and over three times too high in rutile.", "pressure_at_this_lattice_GPa": -0.4, "static_permittivity": 6.49, "electronic_permittivity": 2.18}, "structure": {"about": "As relaxed above. The first 147 atoms are the film's.", "cell_in_the_plane_A": [[-2.041, 10.607], [-8.165, -7.072]], "symbols": "F Sr F F Sr F F Sr F F Sr F F Sr F F Sr F F Sr F F Sr F F Sr F F Sr F F Sr F F Sr F F Sr F F Sr F F Sr F F Sr F F Sr F F Sr F F Sr F F Sr F F Sr F F Sr F F Sr F F Sr F F Sr F F Sr F F Sr F F Sr F F Sr F F Sr F F Sr F F Sr F F Sr F F Sr F F Sr F F Sr F F Sr F F Sr F F Sr F F Sr F F Sr F F Sr F F Sr F F Sr F F Sr F F Sr F F Sr F F Sr F F Sr F S Mo S S Mo S S Mo S S Mo S S Mo S S Mo S S Mo S S Mo S S Mo S S Mo S S Mo S S Mo S", "positions_A": "-6.13 -1.16 33.48; -6.13 -3.52 32.67; -4.09 -2.34 31.83; -6.13 -3.52 30.20; -4.09 -2.34 29.36; -6.13 -1.16 28.53; -4.09 -2.34 26.86; -6.13 -1.16 26.04; -6.13 -3.52 25.21; -6.13 -1.16 23.54; -6.13 -3.52 22.71; -4.09 -2.34 21.89; -6.13 -3.52 20.22; -4.09 -2.34 19.39; -6.13 -1.16 18.56; -4.09 -2.34 16.90; -6.13 -1.16 16.07; -6.13 -3.52 15.23; -6.14 -1.16 13.59; -6.14 -3.52 12.75; -4.10 -2.36 12.01; -8.17 2.37 33.48; -8.17 0.02 32.67; -6.13 1.19 31.83; -8.17 0.02 30.20; -6.13 1.19 29.36; -8.17 2.37 28.53; -6.13 1.19 26.86; -8.17 2.37 26.04; -8.17 0.02 25.21; -8.17 2.37 23.54; -8.17 0.02 22.71; -6.13 1.19 21.89; -8.17 0.02 20.22; -6.13 1.19 19.39; -8.17 2.37 18.56; -6.13 1.19 16.90; -8.17 2.37 16.07; -8.17 0.02 15.23; -8.18 2.38 13.60; -8.18 0.02 12.76; -6.14 1.21 12.01; -4.09 2.37 33.48; -4.09 0.02 32.67; -2.05 1.19 31.83; -4.09 0.02 30.20; -2.05 1.19 29.36; -4.09 2.37 28.53; -2.05 1.19 26.86; -4.09 2.37 26.04; -4.09 0.02 25.21; -4.09 2.37 23.54; -4.09 0.02 22.71; -2.05 1.19 21.89; -4.09 0.02 20.22; -2.05 1.19 19.39; -4.09 2.37 18.56; -2.05 1.19 16.90; -4.09 2.38 16.07; -4.09 0.02 15.23; -4.09 2.38 13.59; -4.09 0.02 12.77; -2.03 1.19 12.01; -6.13 5.91 33.48; -6.13 3.55 32.67; -4.09 4.73 31.83; -6.13 3.55 30.20; -4.09 4.73 29.36; -6.13 5.91 28.53; -4.09 4.73 26.86; -6.13 5.91 26.04; -6.13 3.55 25.21; -6.13 5.91 23.54; -6.13 3.55 22.71; -4.09 4.73 21.89; -6.13 3.55 20.22; -4.09 4.73 19.39; -6.13 5.91 18.56; -4.09 4.73 16.90; -6.13 5.91 16.07; -6.13 3.55 15.23; -6.13 5.90 13.60; -6.13 3.56 12.75; -4.08 4.74 11.96; -8.17 -4.70 33.48; -10.21 3.55 32.67; -8.17 4.73 31.83; -8.17 -7.06 30.20; -8.17 4.73 29.36; -8.17 -4.70 28.53; -8.17 4.73 26.86; -8.17 -4.70 26.04; -0.01 0.02 25.21; -8.17 -4.70 23.54; -0.01 0.02 22.71; -8.17 4.73 21.89; -0.01 0.02 20.22; -8.17 4.73 19.39; -8.17 -4.70 18.56; -8.17 4.73 16.90; -8.17 -4.70 16.07; -0.01 0.02 15.23; -8.17 -4.70 13.60; -10.21 3.55 12.75; -8.17 4.73 11.95; -2.05 5.91 33.48; -2.05 3.55 32.67; -8.17 -2.34 31.83; -2.05 3.55 30.20; -8.17 -2.34 29.36; -2.05 5.91 28.53; -8.17 -2.34 26.86; -2.05 5.91 26.04; -2.05 3.55 25.21; -2.05 5.91 23.54; -2.05 3.55 22.71; -8.17 -2.34 21.89; -2.05 3.55 20.22; -8.17 -2.34 19.39; -2.05 5.91 18.57; -8.17 -2.34 16.90; -2.05 5.91 16.07; -2.05 3.55 15.23; -2.05 5.91 13.60; -2.04 3.56 12.76; -8.18 -2.34 11.96; -2.05 -1.16 33.48; -4.09 7.09 32.67; -2.05 8.27 31.83; -4.09 7.09 30.20; -2.05 8.27 29.36; -2.05 -1.16 28.53; -2.05 8.27 26.86; -2.05 -1.16 26.04; -4.09 7.09 25.21; -2.05 -1.16 23.54; -4.09 7.09 22.71; -2.05 8.27 21.89; -4.09 7.09 20.22; -2.05 8.27 19.39; -2.05 -1.16 18.56; -2.05 8.27 16.90; -2.05 -1.16 16.07; -4.09 7.09 15.23; -2.05 -1.17 13.59; -4.09 7.08 12.76; -2.05 8.25 11.96; -2.73 1.21 6.00; -4.09 0.02 7.56; -2.75 1.18 9.14; -6.82 -2.34 6.02; -8.17 -3.52 7.61; -6.80 -2.34 9.17; -3.74 -1.76 6.00; -5.11 -2.93 7.59; -3.75 -1.73 9.14; -2.73 9.44 6.02; -4.09 8.27 7.59; -2.74 9.46 9.17; -7.83 -5.28 6.03; -1.03 0.61 7.59; -7.84 -5.29 9.18; -6.81 5.90 6.03; -8.17 4.73 7.61; -6.81 5.92 9.18; -3.74 6.49 6.04; -5.11 5.32 7.61; -3.76 6.51 9.19; -7.84 2.96 6.03; -9.20 1.78 7.61; -7.83 2.96 9.18; -4.77 3.56 6.02; -6.13 2.37 7.59; -4.78 3.54 9.17; -1.71 4.15 6.04; -3.07 2.96 7.59; -1.72 4.13 9.19; -8.86 0.01 6.04; -2.05 5.91 7.63; -8.84 0.02 9.19; -5.80 0.60 6.00; -7.15 -0.58 7.59; -5.77 0.60 9.14"}, "run_times": ["structure search with the learned potential PET-MAD and D3 (219 atoms): 296 s on 16 vCPUs (AMD EPYC).", "r²SCAN+rVV10 relaxation of the stack in our DFT code (183 atoms): 345 s on 16 vCPUs (AMD EPYC).", "r²SCAN+rVV10 gating of the stack with frozen ions in our DFT code (183 atoms): 526 s on 16 vCPUs (AMD EPYC).", "r²SCAN+rVV10 gating of the stack with relaxed ions in our DFT code (183 atoms): 936 s on 32 vCPUs (AMD EPYC).", "r²SCAN+rVV10 dielectric response of the bulk crystal in our DFT code (3 atoms): 11 s on 16 vCPUs (AMD EPYC)."]}